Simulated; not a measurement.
{"material": "amorphous Al₅₄Ba₂₅Si₁₆Sr₅ oxynitride with 12% N", "nominal_atomic_percent": {"Al": 22.99, "Ba": 10.64, "N": 6.89, "O": 50.54, "Si": 6.81, "Sr": 2.13}, "how_its_cells_were_made": "The learned potential PET-MAD-S 1.6 cooled 6 melts of about 100 atoms (starting temperature 3500 to 4300 K) at 77 to 94 K/ps, with its pressure corrected to DFT's, to 45% of their starting temperature, and then to 300 K in a few ps. VASP, in r²SCAN+rVV10 without spin, then relaxed each glass's atoms and volume at 0 K. Springs kept the hot anions from pairing. So fast a quench leaves more disorder than a real glass has, and the composition may really crystallise or unmix.", "cell": "Number 1 of 6. One cell's values scatter about the glass's.", "atoms_in_the_cell": {"Al": 23, "Ba": 11, "N": 7, "O": 51, "Si": 7, "Sr": 2}, "structure": {"method": "A learned potential's quench, last relaxed in r²SCAN+rVV10 by our DFT code.", "cubic_cell_side_angstrom": 11.487, "positions_angstrom": {"Al": [[3.67, 1.79, 11.17], [5.88, 11.21, 8.48], [10.68, 9.15, 7.83], [6.22, 6.1, 11.35], [0.43, 8.72, 10.63], [0.75, 7.61, 1.82], [10.34, 3.43, 2.1], [7.95, 5.35, 4.34], [10.77, 0.78, 2.92], [8.28, 9.32, 7.09], [2.13, 0.28, 3.82], [9.47, 6.3, 7.48], [7.73, 7.58, 2.27], [1.79, 2.72, 2.16], [10.88, 4.22, 8.18], [1.12, 7.1, 7.87], [4.96, 5.99, 4.56], [9.99, 4.24, 5.38], [4.15, 7.45, 1.6], [4.22, 10.56, 6.13], [2.55, 4.83, 6.38], [2.75, 9.8, 1.16], [1.7, 2.47, 8.5]], "Ba": [[7.76, 9.17, 10.37], [4.64, 7.55, 8.34], [11.27, 0.77, 10.82], [10.11, 8.11, 4.66], [6.64, 10.87, 2.77], [6.89, 3.91, 8.83], [9.52, 6.29, 10.8], [2.35, 10.64, 8.84], [2.12, 5.31, 10.98], [4.39, 2.24, 5.43], [2.46, 8.49, 4.62]], "N": [[9.11, 5.81, 5.76], [6.49, 11.3, 0.17], [9.19, 8.0, 8.06], [8.5, 2.98, 2.23], [4.57, 9.2, 0.87], [4.55, 6.01, 0.52], [0.07, 2.11, 1.91]], "O": [[11.26, 5.94, 7.83], [10.11, 11.21, 1.65], [0.47, 8.39, 6.83], [0.53, 6.67, 3.3], [8.44, 3.55, 4.76], [2.56, 6.22, 7.44], [9.35, 1.21, 3.99], [6.47, 8.19, 3.32], [11.3, 9.83, 9.3], [2.9, 1.92, 9.65], [4.99, 10.22, 9.72], [5.39, 2.32, 11.26], [2.49, 3.27, 7.16], [2.56, 10.52, 2.72], [1.45, 7.72, 9.48], [7.68, 8.9, 5.49], [1.27, 5.07, 5.2], [7.35, 7.26, 0.62], [7.02, 10.0, 8.02], [8.03, 2.17, 11.1], [0.55, 3.6, 9.31], [9.76, 10.27, 6.79], [6.62, 1.14, 9.24], [4.06, 4.84, 5.51], [10.81, 4.31, 3.69], [1.67, 4.47, 2.5], [9.22, 4.82, 8.62], [6.53, 6.25, 9.63], [6.63, 1.74, 3.88], [10.16, 9.13, 11.47], [9.83, 4.05, 0.45], [2.97, 11.42, 5.31], [1.45, 9.93, 11.43], [3.51, 9.25, 6.99], [5.27, 9.82, 4.91], [2.42, 8.02, 1.68], [4.08, 6.83, 3.31], [2.69, 1.91, 3.42], [0.73, 1.04, 8.22], [10.66, 3.32, 6.68], [4.93, 0.28, 7.16], [0.27, 7.11, 0.24], [7.17, 4.54, 0.23], [6.29, 5.06, 3.92], [11.28, 8.96, 2.4], [0.39, 0.18, 4.12], [5.57, 7.26, 5.68], [8.68, 9.1, 2.19], [3.69, 0.07, 0.13], [8.63, 6.35, 3.06], [2.9, 2.88, 0.8]], "Si": [[0.81, 5.13, 3.69], [8.29, 3.45, 0.65], [6.23, 8.51, 4.89], [4.97, 10.5, 11.38], [6.62, 1.29, 10.88], [8.13, 2.29, 3.72], [10.08, 9.6, 1.53]], "Sr": [[10.91, 0.86, 6.25], [5.03, 3.98, 1.89]]}}, "density": {"method": "The volume that VASP's r²SCAN+rVV10 gave after the learned potential's quench.", "known_error": "It was 4% from the measured density (root mean square) in 45 oxide glasses and dense films.", "g_per_cm3": 3.74}, "thermal_conductivity": {"method": "Calculated by the harmonic theory of Allen and Feldman, in r²SCAN+rVV10 without spin, by our plane-wave PAW DFT code. That relaxed the cell's atoms again at its volume, to 0.003 eV/Å, and found its force constants by perturbation theory, at 500 eV and Γ. They were interpolated to 4×4×4 wavevectors, with the long-ranged forces of the Born charges. A mode's diffusivity sums its couplings to the others by the heat flux, and we gave that sum's delta function a Gaussian's standard deviation of 1.2 meV, which is four spacings of the lower half of the modes. The modes have Bose–Einstein statistics, and the structure is frozen at every temperature. Anharmonicity, the long free paths of sound waves, any electrons' heat and a film's interfaces are left out.", "known_error": "It usually reads low, and it failed its check on films. For about 55 bulk oxide glasses at room temperature, it gave a median 0.8 of the measured value, and 0.65 to 1.1 for eight in ten. About a quarter of those were measured as diffusivities, which we multiplied by our own heat capacities. For 19 oxide and nitride films the median was 0.8 too, but that range was 0.5 to 1.6, and it predicted the changes between one laboratory's films no better than assuming none. In–Zn and In–Ga–Zn oxides read 0.45 to 0.75, and no oxide of Hf or Zr could be checked. Other temperatures are nearly unchecked, and the cold values can be much lower still, as Si₃N₄'s was at 100 K.", "at_300_k_w_per_m_k": 0.742, "along_x_y_and_z_at_300_k_w_per_m_k": [0.756, 0.751, 0.72], "by_temperature_w_per_m_k": {"100 K": 0.378, "150 K": 0.522, "200 K": 0.622, "250 K": 0.692, "300 K": 0.742, "400 K": 0.806, "500 K": 0.843, "600 K": 0.866}}, "dielectric_response": {"method": "Perturbation theory in r²SCAN+rVV10 by our DFT code, on a shifted 2×2×2 mesh, with the ions' part from the harmonic modes at Γ. One soft mode can dominate that part in a cell.", "known_error": "These weren't themselves checked against measurements. In 356 oxide cells both constants were a median 2% above those of a method in VASP, whose static constant erred by about 25% against measured oxides. That one was 1.6 to 1.8 times too high for five of nine films with much La or Zr, and only 0.4 to 0.6 of the four highest measured constants, those of Nb₂O₅, SrTa₂O₆, LaLuO₃ and a bismuth borate.", "electronic_dielectric_constant": 2.93, "static_dielectric_constant": 11.0, "mean_born_charges_e": {"Al": 2.5, "Ba": 2.63, "N": -2.19, "O": -1.9, "Si": 2.98, "Sr": 2.44}}, "run_times": ["r²SCAN+rVV10 relaxation, perturbation theory with a field and Allen–Feldman sums in our DFT code (101 atoms): 460 s on 16 vCPUs (AMD EPYC)."]}